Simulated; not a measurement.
{"formula": "Na9Co2O7", "space_group": "Pca2_1", "property": "Bader charges", "method": {"name": "r²SCAN+U (U = 2.3 eV on Co), with Bader's analysis of the density", "program": "our DFT code", "known_error": "In our tests on over 100 crystals, our DFT code's and VASP's mean charges of an element differed by 0.01 e in the median, and by about 0.3 e at most, in perchlorates, where our DFT code's match a calculation with all the electrons."}, "notes": ["Sites are numbered by element in the order of the structure's list, and are given only where an element's atoms differ by 0.05 e or more.", "A Bader charge is not an oxidation state: in a salt it's usually smaller, and in an alloy it also counts how the atoms share the space.", "Our own script averages the atoms' charges, and gives any maximum of the density on a bond between two like atoms of a non-metal or metalloid to those atoms.", "The remaining notes are on the crystal's structure and ground state.", "In our tests on oxides, the gap in r²SCAN with a U missed measured ones by 0.5 eV on average, and was about as often too wide as too narrow.", "r²SCAN+U can choose the wrong magnetic order, or give one to a crystal that really has none."], "values": {"mean_charges_e": {"Na": 0.85, "Co": 1.21, "O": -1.43}, "charges_of_unlike_sites_e": {"Co1": 1.47, "Co2": 0.96, "O1": -1.45, "O2": -1.47, "O3": -1.43, "O4": -1.42, "O5": -1.43, "O6": -1.41, "O7": -1.43}, "mean_basin_volumes_Å3": {"Na": 8.7, "Co": 13.1, "O": 18.7}}, "structure": {"cell": {"a": 9.389, "b": 9.787, "c": 10.255}, "sites": [["Na", "4a", 0.0131, 0.2416, 0], ["Na", "4a", 0.0158, 0.6626, 0.252], ["Na", "4a", 0.0746, 0.1685, 0.2633], ["Na", "4a", 0.0749, 0.5467, 0.9851], ["Na", "4a", 0.0904, 0.0146, 0.5363], ["Na", "4a", 0.151, 0.0554, 0.837], ["Na", "4a", 0.1575, 0.6071, 0.6483], ["Na", "4a", 0.2149, 0.274, 0.5704], ["Na", "4a", 0.2205, 0.786, 0.9031], ["Co", "4a", 0.1586, 0.8973, 0.1596], ["Co", "4a", 0.189, 0.4355, 0.3239], ["O", "4a", 0.0401, 0.7779, 0.0585], ["O", "4a", 0.0898, 0.4178, 0.1635], ["O", "4a", 0.0956, 0.9224, 0.3321], ["O", "4a", 0.1546, 0.8362, 0.6855], ["O", "4a", 0.1571, 0.5836, 0.4263], ["O", "4a", 0.1632, 0.0629, 0.0692], ["O", "4a", 0.1996, 0.2831, 0.841]], "relaxed_in": "r²SCAN+U (U = 2.3 eV on Co)", "starting_structure": "a measured one from the Crystallography Open Database"}, "ground_state": {"method": "r²SCAN+U", "program": "our DFT code", "energy_above_hull_meV_per_atom": 9, "magnetic_order": "antiferromagnetic"}, "run_times": {"this_property": ["Our DFT code, r²SCAN+U single point with Bader charges (72 atoms, 54 k-points, spin-polarised): 7.8 min on 16 vCPUs (AMD EPYC)."]}}